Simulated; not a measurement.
{"formula": "C14H10CdN12S2", "space_group": "P2_1/c", "property": "band gap", "method": {"name": "HSE06, without phonons or spin–orbit coupling, but for the values that name the coupling", "program": "dft", "known_error": "In our tests on 150 semiconductors to which it gave 1 to 4 eV, HSE06 missed the measured gap by 0.3 eV on average, and was up to about 1 eV too narrow in ionic ones."}, "notes": ["HSE06's band edges were sought on its k-mesh, at points where the ground state's bands lie at or near their edges, and where its own levels pointed to a narrower gap. So a place that symmetry doesn't fix is usually taken from those bands, and is only rough.", "Coordinates of k are in the reciprocal axes of the conventional cell."], "values": {"band_gap_eV": 3.25, "gap_type": "indirect", "valence_top_at": "zone-boundary point k = (0, 0.5, 0)", "conduction_bottom_at": "zone-boundary point k = (0.5, 0, 0)", "least_direct_gap_eV": 3.28, "least_direct_gap_at": "near k = (0.15, 0.08, −0.14)", "band_gap_with_spin_orbit_eV": 3.24}, "structure": {"cell": {"a": 12.452, "b": 10.724, "c": 6.929, "beta": 106.54}, "sites": [["Cd", "2a", 0, 0, 0], ["C", "4e", 0.0917, 0.2239, 0.3755], ["C", "4e", 0.1559, 0.7392, 0.0204], ["C", "4e", 0.2652, 0.7018, 0.0614], ["C", "4e", 0.3414, 0.1381, 0.8001], ["C", "4e", 0.3913, 0.2522, 0.8665], ["C", "4e", 0.4406, 0.6733, 0.6314], ["C", "4e", 0.49, 0.561, 0.7117], ["N", "4e", 0.0764, 0.1681, 0.8776], ["N", "4e", 0.1542, 0.6339, 0.5218], ["N", "4e", 0.2555, 0.5898, 0.5621], ["N", "4e", 0.3236, 0.6895, 0.5865], ["N", "4e", 0.401, 0.0438, 0.7571], ["N", "4e", 0.5016, 0.2304, 0.4035], ["H", "4e", 0.0805, 0.6844, 0.9915], ["H", "4e", 0.2529, 0.1227, 0.7791], ["H", "4e", 0.3065, 0.6121, 0.0837], ["H", "4e", 0.3415, 0.1693, 0.3903], ["H", "4e", 0.4414, 0.0135, 0.2506], ["S", "4e", 0.1147, 0.0741, 0.3775]], "relaxed_in": "r²SCAN+rVV10", "starting_structure": "a measured one from the Crystallography Open Database"}, "ground_state": {"method": "r²SCAN+rVV10", "program": "dft", "energy_above_hull_meV_per_atom": 304, "band_gap_eV": 2.35, "magnetic_order": "none"}, "notes_on_the_results": {"notes": ["The gap with spin–orbit coupling is HSE06's, less the 0.01 eV that the coupling takes from the gap in r²SCAN on this structure.", "The remaining notes are on the crystal's structure and ground state.", "Its volume ends 6% smaller than in the measured structure from which it began. The calculation leaves out thermal and zero-point expansion."]}, "run_times": {"this_property": ["HSE06 single point with band energies (78 atoms, 12 k-points, bands at 8 k-points): 57 s on 32 vCPUs (AMD EPYC).", "r²SCAN single point, 2 runs (78 atoms): 13 s (16 k-points) and 22 s (54 k-points) on 16 vCPUs (AMD EPYC).", "r²SCAN single point with band energies, 3 runs (78 atoms, 16 k-points): from 20 s (bands at 23 k-points) to 37 s (bands at 56 k-points) on 16 vCPUs (AMD EPYC), summing to 86 s.", "r²SCAN+SOC single point with band energies (78 atoms, 16 k-points, with a search for the band edges over many further k-points): 54 s on 16 vCPUs (AMD EPYC).", "Together these used 77 vCPU-minutes.", "Of these, the runs added for a study of the band edges with spin–orbit coupling (methods run: r²SCAN, r²SCAN+SOC) used 47 vCPU-minutes.", "A calculation may also rest on runs that weren't added for it."]}}